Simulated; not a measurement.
{"material": "amorphous SiO₂/largely crystalline HfO₂ with an oxide layer of 50% Ta and 50% V", "family": "dipole layers between amorphous silica and largely crystalline hafnia", "design": {"dopant": "Ta", "codopant": "V", "share": 50}, "added_cations_1e14_per_cm2": {"Ta": 3.63, "V": 3.63}, "method": "Learned potentials made this structure. NEP89 quenched the two films, and PET-MAD relaxed them, and then, with every mass set to 25 u, melted the middle of the stack at 5000 K, held it at 3200 K for 4.5 ps, cooled it to 1400 K in 9 ps and then to 100 K, and relaxed it. r²SCAN at 500 eV (PAW, Γ point, dipole correction) then relaxed it for up to 12 steps, towards 0.12 eV/Å. Atoms tagged 0 stayed where the potentials put them, and those tagged 2 moved as one body. The undoped stacks' and crystalline oxides' values were calculated beforehand in the DFT code, with the same PAW files. A threshold shift is the vacuum step of a blank, which is the same stack with a layer of HfO₂, less this stack's.", "check_against_measurements": "This method missed its check: for six elements, differences between mean shifts were 0.32 V off, where 0.25 was allowed and predicting no change gives 0.44. That supports a large change's direction, and not its size. The other quantities are unchecked. No measured shift was compared for V.", "limits": "There is no silicon channel, gate metal or fixed charge, and the layer was put at the interface by hand. The potentials have no explicit long-range electrostatics. PET-MAD's energies favour large dipoles more than r²SCAN's do, so it probably exaggerates differences between layers. The slab's free faces can set its gap. The melt's height is fixed by an assumed volume for each oxide, which the added thickness mostly repeats.", "note": "This is one small glass. Its step scatters from glass to glass by 0.6 to 1.2 V, depending on the layer, so only the mean of many is a prediction. A state's shares are as the DFT code divides it among the atoms, and another division would give other shares.", "zero_of_the_shifts": "The blank only adds HfO₂ to HfO₂, which should shift nothing, yet its vacuum step lies 0.26 ± 0.05 V from that of the stack with no layer, for an unknown cause. So the zero of these shifts is unsure by about that much, and those from the blank were mostly more negative than the measured ones.", "threshold_shift_of_all_cells_V": {"mean": -0.324, "standard_error": 0.056, "cells": 124, "mean_from_the_stack_with_no_layer": -0.07}, "r2SCAN": {"vacuum_step_hafnia_less_silica_eV": -0.284, "slab_gap_eV": 1.977, "highest_filled_state_shares": {"O": 0.95, "Si": 0.0, "Hf": 0.05, "V": 0.0, "Ta": 0.0}, "lowest_empty_state_shares": {"O": 0.28, "Si": 0.0, "Hf": 0.03, "V": 0.65, "Ta": 0.04}, "threshold_shift_V": -1.241, "largest_force_left_eV_per_angstrom": 0.06, "dopants": {"Ta": {"effective_coordination_number": 4.75, "oxygen_bond_angstrom": 1.913, "share_of_its_oxygens_on_Si": 0.33, "share_of_its_oxygens_on_Hf": 0.28}, "V": {"effective_coordination_number": 3.77, "oxygen_bond_angstrom": 1.709, "share_of_its_oxygens_on_Si": 0.12, "share_of_its_oxygens_on_Hf": 0.5}}, "Si_O_Si_bridges": 43, "oxygens_on_one_Si": 10, "O_O_bonds": 0}, "structure_from_the_learned_potentials": {"cell_angstrom": [10.5, 10.5, 30.0], "elements": "O Si Si O O O Si O O O O Si O Si Si O Si Si O O O Si Si O O O O O O O O O Si O O O Si Si O O O Si O O O O Si O Si O Si O O O O Si O O Si Si O O Si Si O O Si O Si O O O Hf O O Hf O O Hf O O O Hf Hf Hf O O Hf O O Hf O O Hf O O O Hf O O O O O O Hf Hf O O O O O O O O O O O Hf Hf O O O O O O Hf Hf O O Hf O O Hf Hf Hf O O O O Hf O Hf Hf Hf O O V O O V O O V O Ta O Ta O Ta O O Ta O O O V O O O O O O", "tags": "1101111001111010111110111011011110010100000000110000011001111100100100001221221122211221221112221111111221112112122212211121221222112222211112211111111111111111111111111111", "positions_angstrom": [[1.682, 2.887, 9.821], [1.826, 8.106, 9.402], [0.545, 3.571, 8.885], [0.586, 2.26, 12.208], [10.014, 4.087, 10.106], [10.084, 0.675, 10.486], [4.758, 2.015, 11.744], [4.433, 6.752, 5.298], [5.133, 9.379, 5.794], [8.767, 6.761, 14.646], [4.833, 5.422, 9.518], [8.631, 4.313, 10.931], [2.216, 5.66, 15.881], [8.955, 9.348, 6.935], [2.541, 9.905, 13.297], [5.259, 4.156, 5.354], [9.487, 7.83, 10.69], [9.51, 6.442, 13.26], [1.211, 10.253, 12.496], [7.495, 0.804, 9.573], [7.836, 3.276, 11.968], [8.358, 6.497, 8.188], [4.207, 8.951, 10.916], [5.192, 3.489, 12.238], [2.105, 4.302, 12.203], [4.256, 7.725, 7.735], [8.932, 6.62, 9.724], [0.553, 8.033, 10.363], [6.817, 6.023, 8.112], [5.45, 1.006, 12.804], [9.084, 5.326, 12.152], [9.435, 7.758, 12.303], [5.911, 0.493, 9.484], [9.848, 2.943, 7.911], [9.446, 10.3, 8.149], [3.735, 9.531, 12.325], [4.066, 5.213, 5.732], [1.874, 2.892, 11.456], [5.896, 3.523, 7.764], [5.955, 1.586, 5.839], [10.474, 4.151, 5.621], [6.244, 3.152, 6.218], [1.408, 8.662, 7.972], [2.59, 8.597, 5.731], [10.284, 9.016, 6.009], [8.441, 7.936, 7.508], [6.62, 4.092, 12.7], [8.557, 9.076, 10.304], [6.064, 0.06, 6.452], [7.864, 3.404, 6.032], [1.165, 8.214, 6.438], [2.559, 4.74, 5.284], [1.379, 4.453, 7.788], [5.511, 9.663, 10.326], [3.145, 1.933, 11.77], [1.242, 4.994, 6.236], [0.971, 6.608, 6.267], [2.489, 6.623, 9.303], [0.013, 0.765, 12.045], [8.89, 0.004, 9.639], [5.185, 1.746, 10.202], [7.354, 4.378, 9.868], [9.262, 3.897, 6.696], [3.867, 6.323, 8.525], [2.938, 9.128, 9.948], [5.434, 0.229, 7.952], [4.122, 8.143, 6.137], [5.561, 7.885, 13.694], [6.134, 4.733, 8.826], [9.126, 5.378, 7.338], [7.634, 10.082, 6.295], [3.843, 5.244, 7.331], [4.781, 3.182, 18.477], [5.518, 7.737, 22.899], [5.516, 10.46, 22.705], [0.139, 2.231, 19.397], [9.017, 7.737, 22.897], [7.269, 5.251, 24.66], [8.589, 6.759, 16.675], [5.418, 1.291, 19.047], [9.02, 10.46, 22.706], [0.266, 2.81, 24.71], [9.017, 3.958, 24.287], [9.28, 5.129, 20.52], [8.744, 0.211, 14.819], [3.766, 5.251, 24.66], [9.015, 2.486, 22.897], [5.495, 5.5, 20.578], [3.766, 8.059, 24.712], [7.267, 2.809, 24.716], [10.289, 9.831, 17.984], [0.494, 1.332, 21.096], [6.261, 3.812, 19.862], [9.018, 9.207, 24.289], [0.268, 8.059, 24.712], [0.268, 0.002, 24.663], [1.308, 0.573, 18.844], [2.114, 5.414, 20.532], [3.772, 6.455, 21.133], [7.405, 6.349, 21.026], [0.289, 6.393, 21.053], [6.803, 9.133, 20.08], [8.582, 8.528, 17.847], [0.266, 5.252, 24.66], [2.018, 3.957, 24.287], [8.421, 8.089, 19.805], [3.668, 9.322, 20.145], [5.72, 2.162, 15.368], [7.267, 10.5, 24.663], [4.559, 10.171, 16.324], [3.729, 4.258, 19.82], [9.019, 5.211, 22.703], [8.878, 3.249, 19.906], [2.018, 10.46, 22.706], [5.518, 5.211, 22.704], [5.518, 2.486, 22.9], [10.16, 9.038, 19.841], [5.518, 3.958, 24.287], [7.267, 6.622, 23.187], [0.688, 4.066, 20.089], [7.064, 1.19, 21.086], [4.892, 4.909, 17.163], [2.018, 2.486, 22.898], [0.133, 6.792, 16.839], [3.767, 2.81, 24.713], [3.767, 1.371, 23.188], [7.431, 1.98, 19.371], [7.268, 8.059, 24.714], [2.016, 5.211, 22.704], [2.018, 9.207, 24.288], [3.28, 0.444, 14.327], [0.563, 6.032, 13.677], [0.266, 6.621, 23.186], [5.518, 9.208, 24.289], [0.266, 1.371, 23.187], [2.017, 7.738, 22.896], [3.767, 0.001, 24.664], [1.602, 8.766, 17.375], [3.623, 1.207, 21.08], [2.15, 10.473, 20.614], [5.412, 6.752, 18.943], [7.266, 1.372, 23.189], [3.767, 6.622, 23.186], [5.336, 10.379, 20.556], [6.706, 2.862, 17.58], [3.655, 7.64, 16.708], [5.064, 6.705, 12.77], [1.707, 0.645, 16.257], [6.888, 10.105, 14.845], [1.781, 6.815, 17.106], [2.261, 8.741, 14.441], [9.265, 0.442, 12.973], [5.078, 6.594, 17.296], [1.897, 3.284, 14.819], [2.096, 5.029, 14.006], [3.751, 5.873, 13.648], [2.836, 9.529, 16.093], [8.387, 4.762, 16.571], [5.304, 0.57, 14.68], [6.432, 5.689, 12.345], [4.526, 7.394, 11.23], [7.423, 3.348, 15.902], [6.512, 7.008, 16.53], [6.873, 4.15, 14.281], [9.115, 1.012, 18.554], [1.874, 2.384, 16.369], [3.322, 2.598, 17.176], [9.895, 9.766, 15.979], [8.686, 2.07, 15.492], [2.065, 6.218, 18.632], [0.686, 2.92, 17.397], [8.83, 6.212, 18.915]]}, "structure_after_r2SCAN": {"cell_angstrom": [10.5, 10.5, 30.0], "elements": "O Si Si O O O Si O O O O Si O Si Si O Si Si O O O Si Si O O O O O O O O O Si O O O Si Si O O O Si O O O O Si O Si O Si O O O O Si O O Si Si O O Si Si O O Si O Si O O O Hf O O Hf O O Hf O O O Hf Hf Hf O O Hf O O Hf O O Hf O O O Hf O O O O O O Hf Hf O O O O O O O O O O O Hf Hf O O O O O O Hf Hf O O Hf O O Hf Hf Hf O O O O Hf O Hf Hf Hf O O V O O V O O V O Ta O Ta O Ta O O Ta O O O V O O O O O O", "tags": "1101111001111010111110111011011110010100000000110000011001111100100100001221221122211221221112221111111221112112122212211121221222112222211112211111111111111111111111111111", "positions_angstrom": [[1.664, 2.886, 9.832], [1.815, 8.107, 9.407], [0.545, 3.571, 8.885], [0.536, 2.265, 12.22], [9.996, 4.08, 10.097], [10.024, 0.735, 10.469], [4.688, 1.984, 11.73], [4.433, 6.752, 5.298], [5.133, 9.379, 5.794], [8.667, 6.69, 14.618], [4.83, 5.416, 9.511], [8.612, 4.282, 10.928], [2.051, 5.717, 15.859], [8.955, 9.348, 6.935], [2.436, 9.859, 13.258], [5.259, 4.156, 5.354], [9.469, 7.835, 10.684], [9.443, 6.42, 13.245], [1.163, 10.238, 12.383], [7.461, 0.805, 9.56], [7.8, 3.241, 11.949], [8.358, 6.497, 8.188], [4.189, 8.926, 10.932], [5.142, 3.458, 12.186], [2.065, 4.305, 12.204], [4.256, 7.725, 7.735], [8.928, 6.627, 9.716], [0.538, 8.042, 10.365], [6.817, 6.023, 8.112], [5.344, 0.96, 12.787], [9.05, 5.291, 12.141], [9.365, 7.734, 12.287], [5.879, 0.482, 9.491], [9.848, 2.943, 7.911], [9.446, 10.3, 8.149], [3.672, 9.416, 12.363], [4.066, 5.213, 5.732], [1.829, 2.896, 11.472], [5.896, 3.523, 7.764], [5.955, 1.586, 5.839], [10.474, 4.151, 5.621], [6.244, 3.152, 6.218], [1.408, 8.662, 7.972], [2.59, 8.597, 5.731], [10.284, 9.016, 6.009], [8.441, 7.936, 7.508], [6.566, 4.048, 12.668], [8.549, 9.093, 10.3], [6.064, 0.06, 6.452], [7.864, 3.404, 6.032], [1.165, 8.214, 6.438], [2.559, 4.74, 5.284], [1.379, 4.453, 7.788], [5.489, 9.663, 10.355], [3.079, 1.906, 11.762], [1.242, 4.994, 6.236], [0.971, 6.608, 6.267], [2.482, 6.624, 9.293], [-0.039, 0.777, 12.028], [8.862, 0.017, 9.626], [5.128, 1.725, 10.189], [7.348, 4.365, 9.859], [9.262, 3.897, 6.696], [3.867, 6.323, 8.525], [2.931, 9.126, 9.953], [5.434, 0.229, 7.952], [4.122, 8.143, 6.137], [5.569, 7.827, 13.638], [6.134, 4.733, 8.826], [9.126, 5.378, 7.338], [7.634, 10.082, 6.295], [3.843, 5.244, 7.331], [4.542, 3.208, 18.487], [5.24, 7.781, 22.876], [5.239, 10.504, 22.682], [-0.128, 2.245, 19.355], [8.739, 7.78, 22.874], [6.991, 5.295, 24.637], [8.396, 6.699, 16.655], [5.157, 1.328, 19.03], [8.742, 10.504, 22.683], [-0.011, 2.854, 24.687], [8.739, 4.002, 24.264], [9.021, 5.138, 20.496], [8.583, 0.177, 14.776], [3.488, 5.295, 24.638], [8.738, 2.53, 22.874], [5.219, 5.529, 20.562], [3.489, 8.103, 24.689], [6.989, 2.853, 24.693], [10.006, 9.812, 17.997], [0.237, 1.386, 21.06], [6.014, 3.851, 19.836], [8.741, 9.251, 24.266], [-0.01, 8.103, 24.689], [-0.01, 0.046, 24.64], [1.018, 0.548, 18.812], [1.847, 5.427, 20.529], [3.498, 6.491, 21.1], [7.137, 6.397, 20.986], [0.024, 6.398, 21.018], [6.502, 9.188, 20.004], [8.282, 8.482, 17.764], [-0.012, 5.296, 24.638], [1.74, 4.001, 24.264], [8.053, 8.06, 19.718], [3.398, 9.359, 20.159], [5.51, 2.165, 15.334], [6.989, 10.544, 24.64], [4.362, 10.174, 16.31], [3.483, 4.285, 19.824], [8.741, 5.255, 22.68], [8.63, 3.249, 19.896], [1.74, 10.504, 22.683], [5.24, 5.255, 22.681], [5.24, 2.53, 22.877], [9.797, 8.995, 19.803], [5.24, 4.002, 24.264], [6.989, 6.666, 23.164], [0.436, 4.092, 19.999], [6.786, 1.232, 21.066], [4.612, 4.913, 17.149], [1.74, 2.529, 22.875], [-0.071, 6.779, 16.882], [3.49, 2.854, 24.69], [3.489, 1.415, 23.166], [7.185, 1.994, 19.356], [6.99, 8.103, 24.691], [1.739, 5.255, 22.681], [1.74, 9.251, 24.265], [3.13, 0.429, 14.276], [0.51, 6.064, 13.627], [-0.011, 6.665, 23.163], [5.24, 9.251, 24.266], [-0.012, 1.415, 23.164], [1.739, 7.781, 22.873], [3.489, 0.045, 24.641], [1.385, 8.776, 17.35], [3.343, 1.269, 21.043], [1.888, 10.519, 20.608], [5.218, 6.778, 18.9], [6.989, 1.415, 23.166], [3.489, 6.666, 23.163], [5.057, 10.429, 20.544], [6.467, 2.87, 17.556], [3.454, 7.669, 16.704], [5.033, 6.654, 12.734], [1.519, 0.655, 16.186], [6.723, 10.084, 14.816], [1.586, 6.858, 17.109], [2.083, 8.731, 14.412], [9.23, 0.429, 12.967], [4.862, 6.587, 17.26], [1.764, 3.319, 14.811], [2.024, 5.06, 14.011], [3.71, 5.875, 13.64], [2.632, 9.536, 16.067], [8.234, 4.696, 16.541], [5.138, 0.549, 14.682], [6.398, 5.641, 12.301], [4.52, 7.364, 11.192], [7.251, 3.29, 15.897], [6.305, 6.899, 16.466], [6.765, 4.092, 14.251], [8.848, 1.002, 18.524], [1.657, 2.393, 16.341], [3.069, 2.588, 17.207], [9.684, 9.742, 15.969], [8.518, 2.007, 15.508], [1.891, 6.258, 18.623], [0.424, 2.894, 17.328], [8.535, 6.164, 18.858]]}, "run_times": ["melt and quench of 2 cells with the learned potential PET-MAD, 64 runs (172 atoms): 1,992 to 7,139 s each on 4 vCPUs (AMD EPYC, Intel Xeon).", "r²SCAN relaxation, 128 runs (172 atoms): 123 to 1,000 s each on 16 vCPUs (AMD EPYC, Intel Xeon).", "HSE06 single point, 4 runs (172 atoms): 624 to 1,039 s each on 16 vCPUs (AMD EPYC, Intel Xeon)."]}